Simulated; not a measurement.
{"material": "amorphous SiO₂/largely crystalline HfO₂ with an oxide layer of 50% V and 50% Zr", "family": "dipole layers between amorphous silica and largely crystalline hafnia", "design": {"dopant": "V", "codopant": "Zr", "share": 50}, "added_cations_1e14_per_cm2": {"V": 3.63, "Zr": 3.63}, "method": "Learned potentials made this structure. NEP89 quenched the two films, and PET-MAD relaxed them, and then, with every mass set to 25 u, melted the middle of the stack at 5000 K, held it at 3200 K for 4.5 ps, cooled it to 1400 K in 9 ps and then to 100 K, and relaxed it. r²SCAN at 500 eV (PAW, Γ point, dipole correction) then relaxed it for up to 12 steps, towards 0.12 eV/Å. Atoms tagged 0 stayed where the potentials put them, and those tagged 2 moved as one body. The undoped stacks' and crystalline oxides' values were calculated beforehand in the DFT code, with the same PAW files. A threshold shift is the vacuum step of a blank, which is the same stack with a layer of HfO₂, less this stack's.", "check_against_measurements": "This method missed its check: for six elements, differences between mean shifts were 0.32 V off, where 0.25 was allowed and predicting no change gives 0.44. That supports a large change's direction, and not its size. The other quantities are unchecked. No measured shift was compared for V. No measured shift was compared for Zr.", "limits": "There is no silicon channel, gate metal or fixed charge, and the layer was put at the interface by hand. The potentials have no explicit long-range electrostatics. PET-MAD's energies favour large dipoles more than r²SCAN's do, so it probably exaggerates differences between layers. The slab's free faces can set its gap. The melt's height is fixed by an assumed volume for each oxide, which the added thickness mostly repeats.", "note": "This is one small glass. Its step scatters from glass to glass by 0.6 to 1.2 V, depending on the layer, so only the mean of many is a prediction. A state's shares are as the DFT code divides it among the atoms, and another division would give other shares.", "zero_of_the_shifts": "The blank only adds HfO₂ to HfO₂, which should shift nothing, yet its vacuum step lies 0.26 ± 0.05 V from that of the stack with no layer, for an unknown cause. So the zero of these shifts is unsure by about that much, and those from the blank were mostly more negative than the measured ones. This layer's mean shift is negative from the blank and positive from the stack with no layer, so the calculation doesn't show which way it moves a threshold.", "threshold_shift_of_all_cells_V": {"mean": -0.211, "standard_error": 0.069, "cells": 127, "mean_from_the_stack_with_no_layer": 0.052}, "r2SCAN": {"vacuum_step_hafnia_less_silica_eV": -2.753, "slab_gap_eV": 2.322, "highest_filled_state_shares": {"Si": 0.03, "O": 0.94, "Hf": 0.0, "Zr": 0.03, "V": 0.0}, "lowest_empty_state_shares": {"Si": 0.0, "O": 0.27, "Hf": 0.02, "Zr": 0.0, "V": 0.7}, "threshold_shift_V": 1.06, "largest_force_left_eV_per_angstrom": 0.502, "dopants": {"V": {"effective_coordination_number": 3.78, "oxygen_bond_angstrom": 1.709, "share_of_its_oxygens_on_Si": 0.2, "share_of_its_oxygens_on_Hf": 0.53}, "Zr": {"effective_coordination_number": 4.85, "oxygen_bond_angstrom": 2.041, "share_of_its_oxygens_on_Si": 0.48, "share_of_its_oxygens_on_Hf": 0.48}}, "Si_O_Si_bridges": 41, "oxygens_on_one_Si": 15, "O_O_bonds": 0}, "structure_from_the_learned_potentials": {"cell_angstrom": [10.5, 10.5, 30.0], "elements": "Si O O O O O Si O O O O O Si Si O Si O O O Si O O O Si O Si Si Si O O Si Si O Si Si Si O O O Si Si O Si O O Si O O O O O Si O Si O O O O Si O Si O Si O O O O O O O O O O O O O O O Hf Hf O O O O O Hf Hf Hf Hf O O O O O O O Hf O Hf Hf O Hf O Hf Hf O O O O O Hf O O O O O O Hf O O O Hf O O Hf Hf O Hf O O Hf O Hf Hf O Hf O O O O O O Hf Hf O O O O O O Zr O O V O O O Zr O O O O O V V O V Zr Zr O", "tags": "11011111001111111000010010000111011000100000100000101010101000101110011111122212122121211121221121222221222111211212211212111112221221221112221111111111111111111111111111", "positions_angstrom": [[10.336, 2.358, 11.976], [10.498, 6.819, 15.882], [5.498, 1.942, 7.978], [4.397, 9.905, 10.52], [8.87, 2.714, 12.566], [3.658, 7.425, 10.321], [2.435, 6.658, 9.629], [1.086, 6.211, 13.066], [8.62, 5.064, 6.878], [3.021, 6.167, 8.184], [5.355, 1.05, 12.38], [7.476, 4.705, 11.882], [4.882, 8.404, 10.654], [7.892, 3.824, 13.186], [5.103, 4.606, 15.719], [5.113, 0.179, 17.454], [7.794, 7.175, 11.906], [2.45, 4.68, 5.975], [6.457, 4.384, 8.207], [3.416, 8.642, 6.439], [3.221, 0.674, 7.618], [9.878, 5.694, 11.23], [1.993, 8.897, 7.235], [6.089, 3.212, 7.156], [5.345, 10.019, 15.828], [8.752, 9.887, 7.5], [2.376, 6.126, 6.669], [6.188, 8.374, 7.99], [5.011, 3.895, 6.152], [3.916, 1.808, 10.114], [0.823, 5.263, 11.782], [4.132, 0.756, 11.35], [9.232, 0.253, 6.2], [8.301, 5.858, 11.082], [4.945, 6.083, 15.085], [0.744, 7.982, 7.762], [3.233, 3.182, 7.97], [9.786, 8.64, 7.672], [1.13, 7.593, 9.295], [7.53, 5.58, 7.994], [8.826, 3.444, 6.779], [0.48, 1.343, 7.818], [0.002, 1.269, 6.258], [3.533, 9.895, 5.409], [1.948, 5.498, 10.63], [3.462, 3.5, 6.371], [7.404, 2.807, 6.308], [4.726, 8.61, 7.372], [8.807, 0.345, 8.819], [3.287, 2.171, 5.464], [8.893, 1.738, 17.207], [3.953, 1.818, 8.52], [10.446, 4.176, 16.494], [2.821, 0.724, 6.012], [5.006, 7.118, 16.359], [9.991, 2.781, 5.851], [6.644, 3.166, 13.936], [9.069, 2.975, 8.321], [6.624, 7.476, 12.975], [6.768, 6.92, 7.572], [9.789, 1.638, 8.878], [0.836, 6.633, 6.831], [3.942, 7.746, 17.405], [7.237, 9.408, 7.326], [2.773, 0.594, 12.152], [10.248, 1.896, 10.404], [0.791, 3.677, 12.08], [3.229, 7.18, 5.758], [1.272, 0.677, 5.497], [8.085, 5.894, 9.49], [5.437, 1.709, 16.708], [6.11, 8.312, 9.599], [1.033, 5.337, 20.888], [8.971, 5.536, 20.796], [1.265, 3.627, 18.99], [10.117, 5.364, 24.542], [2.06, 5.37, 24.581], [7.628, 3.622, 22.773], [2.438, 1.959, 19.23], [0.912, 0.115, 24.162], [6.33, 8.98, 20.579], [10.154, 3.614, 22.585], [2.061, 8.864, 24.582], [10.234, 9.685, 16.667], [4.861, 5.376, 24.523], [10.348, 0.086, 20.429], [3.492, 8.869, 23.047], [10.388, 3.586, 20.506], [2.441, 5.299, 19.351], [0.83, 0.866, 18.466], [4.863, 1.875, 24.525], [0.724, 8.909, 19.548], [10.154, 7.116, 22.585], [4.902, 7.121, 22.565], [3.836, 3.657, 19.118], [9.003, 1.871, 20.872], [8.745, 5.372, 23.069], [3.84, 8.891, 20.9], [8.744, 1.872, 23.069], [0.912, 7.117, 24.164], [7.63, 7.124, 22.774], [6.152, 0.124, 24.157], [4.861, 8.873, 24.521], [0.5, 8.07, 17.614], [0.913, 3.616, 24.164], [2.374, 0.116, 22.764], [4.901, 3.619, 22.569], [3.729, 1.808, 20.93], [9.144, 7.322, 18.742], [3.781, 5.461, 20.938], [6.154, 3.623, 24.156], [8.908, 3.664, 19.1], [6.417, 0.174, 18.525], [7.301, 5.374, 24.586], [4.028, 0.773, 18.648], [2.376, 3.619, 22.767], [10.117, 8.872, 24.541], [4.698, 3.463, 17.22], [6.305, 1.851, 20.502], [2.063, 1.865, 24.581], [0.789, 1.569, 15.786], [6.154, 7.124, 24.154], [6.317, 5.304, 20.622], [0.993, 6.513, 18.743], [5.103, 7.198, 20.444], [7.725, 5.408, 19.091], [1.038, 1.788, 20.757], [3.493, 1.868, 23.05], [7.304, 1.875, 24.591], [7.626, 0.125, 22.775], [5.268, 3.6, 20.539], [7.301, 8.875, 24.587], [3.492, 5.371, 23.049], [5.01, 0.072, 20.43], [2.373, 7.119, 22.762], [8.744, 8.874, 23.068], [9.086, 8.796, 20.953], [2.097, 3.874, 14.856], [8.191, 5.48, 16.94], [4.9, 0.122, 22.568], [10.121, 1.866, 24.538], [10.152, 0.112, 22.582], [10.364, 7.08, 20.463], [7.845, 1.899, 19.082], [8.844, 0.078, 19.128], [8.765, 4.779, 14.294], [5.364, 8.054, 12.157], [3.542, 6.443, 14.4], [2.681, 4.974, 17.142], [4.573, 9.123, 17.937], [7.685, 8.848, 19.059], [7.652, 8.921, 16.884], [2.41, 7.936, 16.79], [9.411, 5.338, 15.832], [3.679, 1.497, 14.565], [7.193, 8.591, 14.008], [1.817, 9.137, 14.218], [1.965, 0.629, 13.936], [6.132, 6.296, 13.989], [6.369, 3.696, 18.552], [3.835, 6.843, 18.786], [7.523, 0.54, 14.985], [2.833, 2.454, 17.114], [7.013, 9.542, 15.46], [10.339, 0.88, 16.987], [6.551, 7.093, 18.93], [1.747, 3.701, 16.384], [5.609, 1.506, 14.302], [1.774, 7.247, 14.572], [0.363, 1.23, 12.966]]}, "structure_after_r2SCAN": {"cell_angstrom": [10.5, 10.5, 30.0], "elements": "Si O O O O O Si O O O O O Si Si O Si O O O Si O O O Si O Si Si Si O O Si Si O Si Si Si O O O Si Si O Si O O Si O O O O O Si O Si O O O O Si O Si O Si O O O O O O O O O O O O O O O Hf Hf O O O O O Hf Hf Hf Hf O O O O O O O Hf O Hf Hf O Hf O Hf Hf O O O O O Hf O O O O O O Hf O O O Hf O O Hf Hf O Hf O O Hf O Hf Hf O Hf O O O O O O Hf Hf O O O O O O Zr O O V O O O Zr O O O O O V V O V Zr Zr O", "tags": "11011111001111111000010010000111011000100000100000101010101000101110011111122212122121211121221121222221222111211212211212111112221221221112221111111111111111111111111111", "positions_angstrom": [[10.364, 2.226, 11.967], [10.372, 6.989, 15.495], [5.498, 1.942, 7.978], [4.056, 9.777, 10.648], [8.874, 2.64, 12.472], [3.724, 7.264, 10.423], [2.455, 6.615, 9.643], [0.962, 6.046, 12.979], [8.62, 5.064, 6.878], [3.021, 6.167, 8.184], [5.429, 0.876, 12.222], [7.369, 4.597, 11.738], [4.843, 8.396, 10.686], [7.833, 3.718, 13.027], [5.175, 4.806, 15.559], [5.222, 0.267, 17.108], [7.947, 7.068, 11.819], [2.45, 4.68, 5.975], [6.457, 4.384, 8.207], [3.416, 8.642, 6.439], [3.221, 0.674, 7.618], [9.852, 5.316, 11.128], [1.993, 8.897, 7.235], [6.089, 3.212, 7.156], [5.95, 9.962, 15.672], [8.752, 9.887, 7.5], [2.376, 6.126, 6.669], [6.188, 8.374, 7.99], [5.011, 3.895, 6.152], [3.995, 1.773, 10.096], [0.822, 5.06, 11.708], [4.092, 0.73, 11.318], [9.232, 0.253, 6.2], [8.32, 5.708, 11.01], [4.958, 6.226, 14.822], [0.744, 7.982, 7.762], [3.233, 3.182, 7.97], [9.786, 8.64, 7.672], [1.172, 7.588, 9.304], [7.53, 5.58, 7.994], [8.826, 3.444, 6.779], [0.48, 1.343, 7.818], [0.002, 1.269, 6.258], [3.533, 9.895, 5.409], [1.932, 5.409, 10.578], [3.462, 3.5, 6.371], [7.404, 2.807, 6.308], [4.726, 8.61, 7.372], [8.807, 0.345, 8.819], [3.287, 2.171, 5.464], [9.073, 1.876, 16.873], [3.953, 1.818, 8.52], [10.591, 4.348, 16.026], [2.821, 0.724, 6.012], [4.909, 7.366, 15.993], [9.991, 2.781, 5.851], [6.627, 3.017, 13.827], [9.069, 2.975, 8.321], [6.826, 7.528, 12.868], [6.768, 6.92, 7.572], [9.789, 1.638, 8.878], [0.836, 6.633, 6.831], [3.77, 8.009, 16.942], [7.237, 9.408, 7.326], [2.788, 0.984, 12.162], [10.299, 1.826, 10.391], [0.881, 3.499, 12.104], [3.229, 7.18, 5.758], [1.272, 0.677, 5.497], [8.117, 5.91, 9.45], [5.72, 1.732, 16.393], [6.038, 8.42, 9.595], [1.232, 5.621, 20.511], [9.158, 5.744, 20.504], [1.465, 3.864, 18.675], [10.315, 5.63, 24.196], [2.258, 5.636, 24.235], [7.826, 3.888, 22.427], [2.644, 2.219, 18.899], [1.11, 0.381, 23.816], [6.499, 9.153, 20.4], [10.352, 3.88, 22.239], [2.259, 9.13, 24.235], [10.823, 10.014, 16.09], [5.06, 5.642, 24.177], [10.495, 0.349, 20.062], [3.69, 9.135, 22.701], [10.596, 3.85, 20.173], [2.57, 5.6, 18.909], [0.98, 1.14, 18.136], [5.061, 2.142, 24.179], [0.686, 9.17, 19.083], [10.352, 7.382, 22.239], [5.101, 7.387, 22.218], [4.042, 3.96, 18.72], [9.206, 2.182, 20.527], [8.943, 5.638, 22.723], [3.993, 9.172, 20.522], [8.943, 2.138, 22.723], [1.11, 7.383, 23.818], [7.828, 7.39, 22.428], [6.351, 0.39, 23.811], [5.06, 9.139, 24.175], [0.27, 8.235, 17.152], [1.112, 3.882, 23.818], [2.572, 0.382, 22.417], [5.1, 3.885, 22.222], [3.941, 2.124, 20.597], [9.205, 7.392, 18.506], [3.934, 5.737, 20.551], [6.353, 3.889, 23.81], [9.135, 3.945, 18.74], [6.427, -0.026, 18.234], [7.5, 5.64, 24.24], [4.312, 1.083, 18.371], [2.575, 3.885, 22.42], [10.315, 9.138, 24.195], [4.963, 3.494, 16.908], [6.515, 2.047, 20.108], [2.262, 2.131, 24.235], [1.05, 1.958, 15.503], [6.353, 7.39, 23.807], [6.475, 5.528, 20.256], [1.09, 6.831, 18.358], [5.204, 7.436, 20.075], [7.89, 5.664, 18.776], [1.239, 2.016, 20.419], [3.692, 2.135, 22.703], [7.503, 2.141, 24.245], [7.824, 0.391, 22.429], [5.433, 3.812, 20.181], [7.5, 9.141, 24.241], [3.691, 5.637, 22.703], [5.243, 0.306, 20.112], [2.572, 7.385, 22.416], [8.942, 9.141, 22.722], [9.241, 9.03, 20.623], [2.44, 3.967, 14.484], [8.274, 5.585, 16.65], [5.099, 0.388, 22.222], [10.32, 2.132, 24.192], [10.351, 0.378, 22.236], [10.545, 7.311, 20.111], [8.075, 2.234, 18.724], [8.905, 0.356, 18.874], [8.688, 4.772, 14.043], [5.572, 8.227, 12.136], [3.596, 6.442, 14.015], [2.618, 5.247, 16.741], [4.083, 9.565, 17.176], [7.87, 9.043, 18.898], [8.5, 9.057, 16.708], [2.248, 7.972, 16.326], [9.433, 5.426, 15.471], [3.901, 1.028, 14.591], [7.626, 8.512, 13.922], [1.906, 9.05, 13.656], [2.012, 0.533, 13.868], [6.238, 6.385, 13.85], [6.588, 3.832, 18.234], [3.868, 7.235, 18.404], [7.975, 0.513, 14.645], [3.064, 2.69, 16.813], [7.604, 9.562, 15.293], [10.595, 1.136, 16.616], [6.644, 7.362, 18.582], [1.93, 3.854, 15.965], [5.79, 1.219, 14.116], [1.824, 7.236, 14.265], [0.314, 1.065, 12.97]]}, "run_times": ["melt and quench of 2 cells with the learned potential PET-MAD, 64 runs (170 atoms): 2,926 to 6,431 s each on 4 vCPUs (AMD EPYC, Intel Xeon).", "r²SCAN relaxation, 128 runs (170 atoms): 110 to 1,240 s each on 16 vCPUs (AMD EPYC, Intel Xeon).", "HSE06 single point, 3 runs (170 atoms): 637 to 2,384 s each on 16 vCPUs (AMD EPYC, Intel Xeon)."]}